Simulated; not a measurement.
{"material": "Ca2MgPd2", "structure_type": "space group Immm", "space_group": "Immm (71)", "method": "Plane-wave PAW DFT, on a perfect, fully ordered crystal. r²SCAN, PBEsol and RPBE each relaxed it at 0 K within its space group, and searched its primitive cell for a lower electronic or magnetic state. Each keeps its own lattice. The main method is r²SCAN, whose lattice and moments any further method takes, with no such search. Spin–orbit coupling is left out unless it's named. Each film or square line is a flawless single crystal at 295 K, with the bulk's bands, and with walls that are assumed to scatter every electron diffusely. Grain boundaries, liners, surface states and confinement are left out, so the narrowest widths only show that model's limit. It's solved in the relaxation-time approximation, in which each state takes the transport time of the nearest patch of the Fermi surface in the bulk's full Boltzmann solution for scattering by phonons. A mean is over 192 evenly spread orientations, as for long grains in series.", "lab_check": "This model passed its lab check on elemental metals' films. With diffuse faces the main method differed from 16 measured rises in resistivity of thin single-crystal films, of 6 elemental metals and nearly all from one laboratory, by 39% on average (12 too low), where our limit for passing is 50%, and gave about half of the one magnet's. It differed from 12 less certain values by a factor of 1.5 on average. An earlier study of this model missed a stricter limit on more films. Lines are unchecked. No compound has a firm check.", "conventional_cell_by_method": {"r²SCAN": {"a_A": 4.3127, "b_A": 5.9054, "c_A": 8.886}, "PBEsol": {"a_A": 4.3084, "b_A": 5.8289, "c_A": 8.7774}, "RPBE": {"a_A": 4.3957, "b_A": 6.0339, "c_A": 9.078}}, "primitive_cell_in_r²SCAN": {"vectors_A": [[-2.1563, 2.9527, 4.443], [2.1563, -2.9527, 4.443], [2.1563, 2.9527, -4.443]], "fractional_sites": [["Ca", 0.3005, 0.3005, 0.0], ["Ca", 0.6995, 0.6995, 0.0], ["Mg", 0.0, 0.5, 0.5], ["Pd", 0.2649, 0.0, 0.2649], ["Pd", 0.7351, 0.0, 0.7351]]}, "largest_difference_from_a_fuller_solution_on_the_Cartesian_axes_at_5_to_20_nm_percent": {"r²SCAN": 1.7, "PBEsol": 1.5, "RPBE": 2.0, "r²SCAN with spin–orbit coupling": 2.0}, "widths_nm": [2, 3, 4, 5, 7, 10, 15, 20, 30, 50], "mean_resistivity_uohm_cm": {"r²SCAN": {"bulk": 7.28, "film": [37.3, 28.5, 23.9, 20.9, 17.4, 14.5, 12.2, 11.0, 9.69, 8.67], "line": [80.0, 56.2, 44.1, 36.9, 28.5, 22.1, 17.1, 14.6, 12.0, 10.0]}, "PBEsol": {"bulk": 6.84, "film": [36.4, 27.8, 23.2, 20.3, 16.8, 14.0, 11.7, 10.5, 9.25, 8.23], "line": [79.0, 55.4, 43.5, 36.2, 27.9, 21.6, 16.6, 14.1, 11.6, 9.58]}, "RPBE": {"bulk": 6.73, "film": [37.2, 28.3, 23.6, 20.6, 17.0, 14.2, 11.8, 10.5, 9.23, 8.17], "line": [81.8, 57.2, 44.8, 37.3, 28.7, 22.1, 16.9, 14.3, 11.7, 9.58]}, "r²SCAN with spin–orbit coupling": {"bulk": 7.41, "film": [37.4, 28.7, 24.0, 21.0, 17.5, 14.7, 12.3, 11.1, 9.81, 8.79], "line": [80.0, 56.2, 44.2, 36.9, 28.6, 22.2, 17.2, 14.7, 12.1, 10.1]}}, "least_and_most_of_the_orientations_tried_in_r²SCAN_uohm_cm": {"film": {"5 nm": [11.9, 27.8], "10 nm": [9.16, 18.2], "20 nm": [7.67, 13.0]}, "line": {"5 nm": [23.7, 44.2], "10 nm": [15.0, 25.7], "20 nm": [10.4, 16.5]}}, "by_top_face_in_r²SCAN_uohm_cm": {"(001), with the current along [100]": {"film": {"5 nm": 11.9, "10 nm": 9.16, "20 nm": 7.67}, "line": {"5 nm": 23.8, "10 nm": 15.0, "20 nm": 10.4}}, "(001), with the current at right angles to [100]": {"film": {"5 nm": 14.9, "10 nm": 11.3, "20 nm": 9.33}, "line": {"5 nm": 27.9, "10 nm": 17.8, "20 nm": 12.4}}, "(100), with the current along [010]": {"film": {"5 nm": 17.3, "10 nm": 12.7, "20 nm": 10.1}, "line": {"5 nm": 27.9, "10 nm": 17.7, "20 nm": 12.4}}, "(100), with the current at right angles to [010]": {"film": {"5 nm": 17.2, "10 nm": 13.3, "20 nm": 11.1}, "line": {"5 nm": 31.1, "10 nm": 20.3, "20 nm": 14.5}}, "(010), with the current along [100]": {"film": {"5 nm": 16.7, "10 nm": 11.6, "20 nm": 8.83}, "line": {"5 nm": 23.9, "10 nm": 15.0, "20 nm": 10.4}}, "(010), with the current at right angles to [100]": {"film": {"5 nm": 21.3, "10 nm": 15.3, "20 nm": 11.9}, "line": {"5 nm": 31.0, "10 nm": 20.3, "20 nm": 14.5}}, "(110), with the current along [1-11]": {"film": {"5 nm": 20.9, "10 nm": 14.7, "20 nm": 11.3}, "line": {"5 nm": 42.4, "10 nm": 25.1, "20 nm": 16.3}}, "(110), with the current at right angles to [1-11]": {"film": {"5 nm": 21.6, "10 nm": 14.9, "20 nm": 11.3}, "line": {"5 nm": 42.5, "10 nm": 24.9, "20 nm": 16.0}}, "(101), with the current along [11-1]": {"film": {"5 nm": 24.2, "10 nm": 16.5, "20 nm": 12.2}, "line": {"5 nm": 42.4, "10 nm": 25.1, "20 nm": 16.3}}, "(101), with the current at right angles to [11-1]": {"film": {"5 nm": 20.3, "10 nm": 14.3, "20 nm": 10.9}, "line": {"5 nm": 37.6, "10 nm": 22.5, "20 nm": 14.9}}, "(011), with the current along [100]": {"film": {"5 nm": 16.0, "10 nm": 11.2, "20 nm": 8.61}, "line": {"5 nm": 23.9, "10 nm": 15.1, "20 nm": 10.5}}, "(011), with the current at right angles to [100]": {"film": {"5 nm": 25.9, "10 nm": 17.6, "20 nm": 13.0}, "line": {"5 nm": 39.4, "10 nm": 23.8, "20 nm": 15.9}}, "(111), with the current along [1-10]": {"film": {"5 nm": 22.3, "10 nm": 14.9, "20 nm": 10.9}, "line": {"5 nm": 32.2, "10 nm": 19.7, "20 nm": 13.2}}, "(111), with the current at right angles to [1-10]": {"film": {"5 nm": 24.6, "10 nm": 16.9, "20 nm": 12.6}, "line": {"5 nm": 39.8, "10 nm": 23.9, "20 nm": 15.9}}}, "mean_resistivity_of_a_10_nm_line": {"range_across_methods_as_percent_of_their_mean": 2.7, "over_copper's_in_the_same_functional": {"r²SCAN": 2.72, "PBEsol": 2.69, "RPBE": 2.55, "r²SCAN with spin–orbit coupling": 2.74}}, "mean_resistivity_of_a_5_nm_line": {"range_across_methods_as_percent_of_their_mean": 2.9, "over_copper's_in_the_same_functional": {"r²SCAN": 2.54, "PBEsol": 2.53, "RPBE": 2.42, "r²SCAN with spin–orbit coupling": 2.55}}, "run_times": ["r²SCAN relaxation of the crystal, with a search for lower electronic states, in the DFT code (5 atoms): 639 s on 32 vCPUs (Intel Xeon).", "PBEsol relaxation of the crystal, with a search for lower electronic states, in the DFT code (5 atoms): 456 s on 32 vCPUs (Intel Xeon).", "RPBE relaxation of the crystal, with a search for lower electronic states, in the DFT code (5 atoms): 270 s on 32 vCPUs (AMD EPYC).", "r²SCAN phonons and phonon-limited resistivity, in the DFT code (5 atoms): 148 s on one H100.", "PBEsol phonons and phonon-limited resistivity, in the DFT code (5 atoms): 102 s on one H100.", "RPBE phonons and phonon-limited resistivity, in the DFT code (5 atoms): 89 s on one H100.", "r²SCAN with spin–orbit coupling phonons and phonon-limited resistivity, in the DFT code (5 atoms): 10,422 s on 32 vCPUs (AMD EPYC)."]}